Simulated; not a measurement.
{"formula": "Dy3Cu3Sb4", "space_group": "I-43d", "property": "Bader charges", "method": {"name": "r²SCAN, with Bader's analysis of the density", "program": "our DFT code", "known_error": "In our tests on ten compounds of lanthanides with 4f in the core, our DFT code's charge on the lanthanide was 0.03 to 0.08 e higher than VASP's, and no other element's differed by more."}, "notes": ["A Bader charge is not an oxidation state: in a salt it's usually smaller, and in an alloy it also counts how the atoms share the space.", "Our own script averages the atoms' charges, and gives any maximum of the density on a bond between two like atoms of a non-metal or metalloid to those atoms.", "The values leave out spin–orbit coupling.", "The remaining notes are on the crystal's structure and ground state.", "Dy is calculated as trivalent, with its 4f electrons held in the core, so their moment and levels are left out. Its PAW file is pslibrary's, regenerated with an added f projector that was set by agreement with VASP.", "With spin–orbit coupling a gap in r²SCAN is usually too narrow, so it needn't be nearer the real one than the gap without.", "The ground state's values with spin–orbit coupling are our DFT code's without it, plus the changes that VASP finds in r²SCAN, since our DFT code can't add it with our PAW files that hold 4f electrons in the core."], "caution": "The crystal's structure or ground state is in some doubt; see the notes after the results.", "values": {"mean_charges_e": {"Dy": 1.62, "Cu": -0.48, "Sb": -0.86}, "mean_basin_volumes_Å3": {"Dy": 17.1, "Cu": 15.8, "Sb": 29.5}}, "structure": {"cell": {"a": 9.536}, "sites": [["Dy", "12a", 0.375, 0, 0.25], ["Cu", "12b", 0.875, 0, 0.25], ["Sb", "16c", 0.0787, 0.0787, 0.0787]], "relaxed_in": "r²SCAN", "starting_structure": "a calculated one from the Materials Project"}, "ground_state": {"method": "r²SCAN", "program": "our DFT code", "energy_above_hull_meV_per_atom": 0, "magnetic_order_without_4f_moments": "none"}, "notes_on_the_results": {"notes": ["The remaining notes are on the crystal's structure and ground state.", "The ground state's band edges weren't searched for again with spin–orbit coupling, so its gap with that may be too wide.", "Without spin–orbit coupling, a narrow gap in r²SCAN of a compound of Sb, Te, Hg or Tl can be too wide as well as too narrow."]}, "run_times": {"this_property": ["Our DFT code, r²SCAN single point with Bader charges (20 atoms, 5×5×5 k-mesh): 64 s on 4 vCPUs (AMD EPYC)."]}}